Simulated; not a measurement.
{"formula": "LuPO4", "space_group": "I4_1/amd", "property": "relaxed structure and ground state", "method": {"name": "vdW-DF3-opt2", "program": "VASP 6.6.1", "in_general": "The crystal is relaxed with density functional theory in VASP, a plane-wave PAW code, using vdW-DF3-opt2, a nonlocal van der Waals functional, with spin. DFT starts from a learned potential's guess (PET-MAD or PET-OMat) where that lies near the starting structure, and from the starting structure too where the guess goes far. A few collinear magnetic orders are tried wherever a moment survives, and the relaxation keeps the starting symmetry unless such an order lowers it. All this is at 0 K, for perfectly ordered crystals, without zero-point energy, spin–orbit coupling or a Hubbard U. VASP gives the energies, forces and stresses, and our own optimiser moves the atoms and the cell, with the stress corrected for the finite cutoff."}, "structure": {"origin_choice": 2, "cell": {"a": 6.808, "c": 5.981}, "sites": [["Lu", "4a", 0, 0.75, 0.125], ["P", "4b", 0, 0.25, 0.375], ["O", "16h", 0, 0.0728, 0.2121]], "relaxed_in": "vdW-DF3-opt2", "starting_structure": "a measured one from the Crystallography Open Database", "before_relaxation": {"space_group": "I4_1/amd", "origin_choice": 2, "cell": {"a": 6.79, "c": 5.956}, "sites": [["Lu", "4a", 0, 0.75, 0.125], ["P", "4b", 0, 0.25, 0.375], ["O", "16h", 0, 0.0723, 0.2163]]}}, "values": {"volume_Å3_per_atom": 11.55, "density_g_per_cm3": 6.47, "formation_energy_eV_per_atom": -3.154, "band_gap_eV": 5.93, "least_direct_gap_eV": 5.93, "magnetic_order": "none"}, "measured": ["Measured at 298 K: a = 6.790 Å and c = 5.956 Å (Patwe et al., American Mineralogist, 2009; COD 9013507). The relaxed volume is 0.9% larger. In the measured cell, the relaxed fractional coordinates put every atom within 0.03 Å of its measured place."], "notes_on_the_results": {"notes": ["Relaxed LuPO₄: space group I4_1/amd, 12 atoms in the primitive cell, 11.55 Å³ per atom, 6.47 g/cm³", "Neighbours: Lu has 8 O (4 at 2.26 and 4 at 2.35 Å) [distorted LuO₈ triangular dodecahedron]. P has 4 O at 1.55 Å. O has 1 P at 1.55 Å and 2 Lu at 2.26 and 2.35 Å. The shortest Lu–Lu distance is 3.72 Å.", "Formation energy: −3.154 eV per atom, from hcp Lu (space group P6_3/mmc), black P (space group Cmce; measured enthalpies usually start from red P or else from white P, which lies higher) and O₂ molecules.", "Magnetism: no moments survive from a start with parallel spins.", "Band gap (vdW-DF3-opt2): 5.93 eV, direct, at Γ."]}, "run_times": {"this_calculation": ["VASP, vdW-DF3-opt2 single point, 2 runs (12 atoms): 63 s (32 k-points, spin-polarised, light settings) and 77 s (144 k-points) on 16 vCPUs.", "The learned potential PET-OMat, finite-difference Hessian to precondition DFT's relaxation (12 atoms): 12 s on 4 vCPUs (Intel Xeon).", "VASP, vdW-DF3-opt2 relaxation (12 atoms, 32 k-points, 3 steps): 2.1 min on 16 vCPUs (AMD EPYC).", "VASP, vdW-DF3-opt2 single point with band energies (12 atoms, 4×4×4 k-mesh, bands at 53 k-points): 67 s on 16 vCPUs (AMD EPYC).", "Together these used 89 vCPU-minutes."]}}